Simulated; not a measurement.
{"formula": "GaAl3P4", "space_group": "P-43m", "property": "point defect", "of": {"defect": "Ga on Al's site"}, "method": {"name": "HSE06 supercell at one k-point, with the atoms relaxed from where r²SCAN left them after a search in PBEsol, and corrected for its size, with r²SCAN's changes of energy in a larger supercell of 96 atoms", "program": "VASP 6.6.1, with our DFT code for the band gap and the permittivities, and pydefect 0.10.1 for the correction", "known_error": "This sort of defect wasn't checked systematically, but donors' levels deeper than 0.1 eV were 0.3 eV from measured ones on average, and anion vacancies' 0.5 eV; those tests had no larger supercell and no relaxation in the hybrid."}, "notes": ["An electron that might trap itself beside it wasn't sought. Only the nearest neighbours are listed, so longer bonds may be left out.", "The remaining notes are on the crystal's structure and ground state.", "The gap in r²SCAN is typically 20 to 30% too narrow, by our tests."], "values": {"host_band_gap_eV": 2.31, "stable_charges": [0], "transition_levels": []}, "structure": {"cell": {"a": 5.474}, "sites": [["Ga", "1a", 0, 0, 0], ["Al", "3c", 0, 0.5, 0.5], ["P", "4e", 0.2502, 0.2502, 0.2502]], "relaxed_in": "r²SCAN", "starting_structure": "an ordered model of a disordered alloy, made by putting other elements into a structure from the Materials Project or the Crystallography Open Database and relaxing it with the learned potential PET-OMat"}, "ground_state": {"method": "r²SCAN", "program": "our DFT code", "energy_above_hull_meV_per_atom": 3, "magnetic_order": "none"}, "notes_on_the_results": {"notes": ["Charges from +2 to −2 were calculated, in a supercell of 48 atoms whose images lie 9.5 Å apart. There, at one mean-value k-point, away from Γ, VASP relaxed 14 defect structures with PBEsol, and then, with r²SCAN, the best at each charge that the defect held. A relaxation stops, often at its first step in the second functional, once it is predicted to gain under 4 meV more in the first or 8 meV in the second, and that gain is counted. One that runs out of steps may have up to 50 meV left. The size correction (after Kumagai and Oba) uses a static permittivity of 10.0.", "VASP then relaxed the perfect cell and two of the defect's structures in HSE06, on the same lattice. The perfect cell's atoms hardly moved. The valence-band top is the perfect cell's highest level, moved by r²SCAN's step from its k-point to the true top, and the gap of 2.3 eV is HSE06's by our DFT code.", "With r²SCAN, VASP also relaxed the states that are stable or nearly so in a larger supercell, of 96 atoms whose images lie 13.4 Å apart, and corrected them likewise. That changed their energies by 0.00 eV at 0. HSE06 wasn't run in that cell, and its energies at those charges are given the same changes.", "The defect is neutral at every Fermi level, with no level found in the gap. No positive state was found to be stable in the gap. No negative state was found to be stable in the gap.", "Counting from the valence-band top, the study from r²SCAN's energies, in the same gap, has no level in the gap.", "At a charge of 0, it has 4 P at 2.38 Å, where Al had 4 P at 2.37 Å.", "The defect's own relaxation in HSE06 gained 0.01 eV at +2 and 0.00 eV at 0."]}, "run_times": {"this_property": ["Our DFT code, r²SCAN single point (8 atoms, 54 k-points): 3 s on 4 vCPUs (AMD EPYC 9R45).", "Our DFT code, HSE06 single point with band energies (8 atoms, 54 k-points, bands at 1 k-point): 11 s on 16 vCPUs (AMD EPYC).", "Our DFT code, r²SCAN single point with band energies (8 atoms, 108 k-points, bands at 4 k-points): 4 s on 4 vCPUs (AMD EPYC).", "Our DFT code, r²SCAN DFPT Γ-point phonons, permittivity and Born charges with their ground state (8 atoms, 5×5×5 k-mesh, 5×5×5 k-mesh for the density and further k-points of its own for the field's response): 39 s on 4 vCPUs (Intel Xeon 6975P-C).", "pydefect, finite-size charge corrections, 15 runs: 1 to 2 s each on 4 vCPUs (AMD EPYC), summing to 27 s.", "Its runs, timed or not, include those on the perfect crystal, and the semilocal search for the defect's structures."]}}